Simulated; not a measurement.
{"formula": "ScRh", "space_group": "Pm-3m", "property": "relaxed structure and ground state", "method": {"name": "r²SCAN+rVV10", "program": "dft", "in_general": "The crystal is relaxed with density functional theory in a plane-wave PAW code, using r²SCAN+rVV10, with spin. That is r²SCAN, a meta-GGA functional, with the nonlocal rVV10 term for dispersion forces. DFT starts from a learned potential's guess (PET-MAD or PET-OMat) where that lies near the starting structure, and from the starting structure too where the guess goes far. A few collinear magnetic orders are tried wherever a moment survives, and the relaxation keeps the starting symmetry unless such an order lowers it. All this is at 0 K, for perfectly ordered crystals, without zero-point energy, spin–orbit coupling or a Hubbard U."}, "structure": {"cell": {"a": 3.199}, "sites": [["Sc", "1a", 0, 0, 0], ["Rh", "1b", 0.5, 0.5, 0.5]], "relaxed_in": "r²SCAN+rVV10", "starting_structure": "a measured one from the Crystallography Open Database", "before_relaxation": {"space_group": "Pm-3m", "cell": {"a": 3.204}, "sites": [["Sc", "1a", 0, 0, 0], ["Rh", "1b", 0.5, 0.5, 0.5]]}}, "values": {"volume_Å3_per_atom": 16.37, "density_g_per_cm3": 7.5, "formation_energy_eV_per_atom": -1.065, "cohesive_energy_eV_per_atom": 6.08, "band_gap_eV": 0.0, "magnetic_order": "none"}, "measured": ["Measured at an unlisted temperature: a = 3.204 Å (Dwight et al., Acta Crystallographica 18, 835, 1965; COD 2310892). The relaxed volume is 0.5% smaller."], "notes_on_the_results": {"notes": ["Relaxed ScRh: space group Pm-3m, 2 atoms in the primitive cell, 16.37 Å³ per atom, 7.50 g/cm³", "Neighbours: Sc has 8 Rh at 2.77 Å and 6 Sc at 3.20 Å. Rh has 8 Sc at 2.77 Å and 6 Rh at 3.20 Å.", "Formation energy: −1.065 eV per atom, from hcp Sc (space group P6_3/mmc, ferromagnetic in r²SCAN+rVV10, unlike the real metal; the moments lower it by about 40 meV per atom) and fcc Rh (space group Fm-3m).", "Cohesive energy: 6.08 eV per atom, from free atoms. The elements' own are Sc 4.21, Rh 5.82. The calculated values leave out spin–orbit coupling.", "Magnetism: no moments. No lower state came from starting with parallel spins.", "Band gap (r²SCAN+rVV10): none, so it is a metal. Its electrons could fill whole bands, but these overlap the next by at least 1.18 eV. The density of states at the Fermi level, averaged over about 0.1 eV, is 0.27 per eV per atom."]}, "run_times": {"this_calculation": ["r²SCAN+rVV10 single point, 4 runs (2 atoms): from 4 s (13×13×13 k-mesh, light settings) to 6 s (13×13×13 k-mesh, spin-polarised, light settings) on 4 vCPUs (Intel Xeon), summing to 19 s.", "r²SCAN+rVV10 relaxation, 2 runs (2 atoms, 4 steps): 5 s (2,916 k-points) and 9 s (6,912 k-points) on 4 vCPUs (Intel Xeon).", "r²SCAN+rVV10 single point with band energies (2 atoms, 1,372 k-points, bands at 231 k-points): 5 s on 4 vCPUs (Intel Xeon).", "Together these used 2.5 vCPU-minutes."]}}